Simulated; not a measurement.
{"formula": "TaTe4I", "space_group": "P-1", "property": "point defect", "of": {"defect": "interstitial H"}, "method": {"name": "DD-RSH-CAM supercell at one k-point, with the atoms held where r²SCAN+rVV10 left them after a search in PBEsol, and corrected for its size", "program": "VASP 6.6.1, with our DFT code for the band gap and the permittivities, and pydefect 0.10.1 for the correction", "known_error": "Hydrogen's levels were 0.13 eV from measured ones on average in eight semiconductors."}, "notes": ["Only its likeliest places were calculated, so a lower one may have been missed. Only the nearest neighbours are listed, so longer bonds may be left out."], "caution": "Some of these results are doubtful; see the notes after them.", "structure": {"cell": {"a": 6.729, "b": 7.918, "c": 8.568, "alpha": 112.53, "beta": 102.53, "gamma": 101.03}, "sites": [["Ta", "2i", 0.2495, 0.0013, 0.4989], ["Te", "2i", 0.0315, 0.8773, 0.7069], ["Te", "2i", 0.1198, 0.3288, 0.6704], ["Te", "2i", 0.3836, 0.8568, 0.1916], ["Te", "2i", 0.4614, 0.7483, 0.5751], ["I", "2i", 0.2489, 0.4004, 0.0728]], "relaxed_in": "r²SCAN+rVV10", "starting_structure": "a calculated one from the Materials Project"}, "values": {"host_band_gap_eV": 0.67, "stable_charges": null, "transition_levels": [{"charges": "+1/-1", "above_valence_band_eV": null, "below_conduction_band_eV": null}]}, "ground_state": {"method": "r²SCAN+rVV10", "program": "our DFT code", "energy_above_hull_meV_per_atom": 0, "magnetic_order": "none"}, "notes_on_the_results": {"notes": ["Those differ slightly, which adds to the error of any difference between the runs, and can by itself fail a check.", "Charges from +1 to −1 were calculated, in a supercell of 48 atoms whose images lie 11.3 Å apart. There, at one mean-value k-point, away from Γ, VASP relaxed 14 defect structures with PBEsol, and then, with r²SCAN+rVV10, the best at each charge that the defect held. A relaxation stops, often at its first step in the second functional, once it is predicted to gain under 4 meV more in the first or 8 meV in the second, and that gain is counted. One that runs out of steps may have up to 50 meV left. The size correction (after Kumagai and Oba) uses a static permittivity of 10 to 39 by axis, from our DFT code's perturbation theory with r²SCAN. That functional gives this crystal a direct gap of only 0.50 eV, so the permittivity is a rough one, from a coarse k-mesh that avoids the points of high symmetry.", "VASP then ran DD-RSH-CAM on two of the defect's structures and on the perfect cell, with the atoms held. Those are the states that were stable in r²SCAN or might become so, and the hybrid hasn't tested any other charge. The valence-band top is the perfect cell's highest level, moved by r²SCAN's step from its k-point to the true top, and the gap of 0.7 eV is DD-RSH-CAM's by our DFT code. These values leave out spin–orbit coupling, which narrows the ground state's gap by 0.08 eV. DD-RSH-CAM's share of exact exchange falls from 100% at short range to 7% at long range, which is the inverse of the crystal's electronic permittivity, and is half way between at 0.4 Å. Where a band edge is made of d levels whose shell isn't full, DD-RSH-CAM's gap can be far too wide: by 1 to 3 eV in the monoxides from MnO to NiO (Liu et al., 2020, J. Phys.: Condens. Matter 32, 015502). In our tests it is 0.7 eV too wide in TiO₂, whose shell is empty, and in LiCoO₂, whose cobalt has no moment, it is 6.5 eV where HSE06 gives 4.2.", "As the Fermi level rises through the gap, the defect's charge seems to go from +1 to −1. (+1/−1) isn't settled: at a charge of 0, the search for a trapped electron found only one that is spread over many atoms, whose depth this method can't give. Whatever that state's energy, the charges +1 and −1 cross 0.50 eV above the valence-band top and 0.17 eV below the conduction-band bottom, so the donor level is at least that deep. The charge of −1 may not be stable at all, since the state at a charge of 0 may lie lower.", "Counting from the valence-band top, the study from r²SCAN+rVV10's energies, in HSE06's gap of 0.7 eV, has (+1/−1) unsettled at 0.58 eV.", "At a charge of +1, it has 1 Te at 1.86 Å and 1 Ta at 1.91 Å. At a charge of −1, it has 1 Ta at 1.84 Å and 1 Te at 1.96 Å.", "The remaining notes are on the crystal's structure and ground state.", "In r²SCAN+rVV10, a gap as narrow as this crystal's is often half the real one, or less."]}, "run_times": {"this_property": ["Our DFT code, r²SCAN DFPT permittivity and Born charges with their ground state (12 atoms, 120 k-points, 378-point k-mesh for the density and further k-points of its own for the field's response): 10 min on 32 vCPUs (Intel Xeon).", "Our DFT code, RPA@r²SCAN dielectric matrix at one q-point with its ground state (12 atoms, 2 k-points, 1,635 empty bands, 150 eV screening cutoff): 52 s on 16 vCPUs (AMD EPYC).", "Our DFT code, DD-RSH-CAM single point, 2 runs (12 atoms, 48 k-points): 4.2 min each on 32 vCPUs (AMD EPYC).", "Our DFT code, DD-RSH-CAM's screened stand-in single point with band energies (12 atoms, 48 k-points, bands at 5 k-points): 4.8 min on 32 vCPUs (Intel Xeon).", "Our DFT code, r²SCAN single point (12 atoms, 36 k-points): 15 s on 4 vCPUs (AMD EPYC).", "Our DFT code, r²SCAN single point (12 atoms, 120 k-points): 14 s on 16 vCPUs (AMD EPYC).", "Our DFT code, r²SCAN single point with band energies, 3 runs (12 atoms, 72 k-points): from 12 s (bands at 30 k-points) to 35 s (bands at 204 k-points) on 16 vCPUs (AMD EPYC), summing to 64 s.", "Our DFT code, HSE06 single point with band energies (12 atoms, 48 k-points, bands at 5 k-points): 3.3 min on 32 vCPUs (AMD EPYC).", "Our DFT code, HSE06 single point (12 atoms, 48 k-points): 2.1 min on 32 vCPUs (AMD EPYC).", "Our DFT code, r²SCAN single point with band energies (12 atoms, 60 k-points, bands at 4 k-points): 28 s on 4 vCPUs (AMD EPYC).", "Our DFT code, r²SCAN DFPT permittivity and Born charges with their ground state (12 atoms, 36 k-points): 7.5 min on 16 vCPUs (AMD EPYC).", "Our DFT code, r²SCAN DFPT Γ-point phonons with their ground state (12 atoms, 36 k-points): 67 s on 16 vCPUs (AMD EPYC).", "pydefect, finite-size charge corrections, 21 runs: 2 to 4 s each on 4 vCPUs, summing to 70 s.", "Its runs, timed or not, include those on the perfect crystal, and the semilocal search for the defect's structures."]}}